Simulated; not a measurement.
{"formula": "KNaYCl5", "space_group": "C2/c", "property": "refractive index and optical absorption", "method": {"name": "r²SCAN+rVV10 by independent particles, moved to HSE06's gap, without excitons, local fields, phonons or spin–orbit coupling", "program": "dft", "known_error": "In our tests on 54 crystals with direct gaps over 1.2 eV, it missed the refractive index measured below the gap by 3% on average, while Abbe numbers were about a quarter too high, and absorption near the edge was often only half the measured."}, "notes": ["The onsets rest on HSE06's gap, which is too narrow in such halides, and leave out excitons, which lower a real edge and so take back part of that error. In our tests on five, that gap lay from 1.5 eV under the measured edge of absorption to 0.3 above it.", "The remaining notes are on the crystal's structure and ground state.", "The gap of a halide in r²SCAN+rVV10 is typically 25 to 35% too narrow, by our tests."], "structure": {"cell": {"a": 8.28, "b": 12.473, "c": 9.584, "beta": 106.32}, "sites": [["K", "4e", 0, 0.3614, 0.25], ["Na", "4e", 0, 0.6762, 0.25], ["Y", "4a", 0, 0, 0], ["Cl", "4e", 0, 0.0945, 0.25], ["Cl", "8f", 0.1274, 0.1823, 0.6121], ["Cl", "8f", 0.1882, 0.4368, 0.9705]], "relaxed_in": "r²SCAN+rVV10", "starting_structure": "a calculated one from the Alexandria database"}, "values": {"refractive_index_at_long_wavelengths": 1.62, "electronic_permittivity": 2.62, "refractive_index_at_589_nm": 1.64, "refractive_index_at_589_nm_by_polarisation": {"along c": 1.63, "along b": 1.65, "perpendicular to the bc plane": 1.65}, "birefringence_at_long_wavelengths": 0.021, "birefringence_at_589_nm": 0.022, "abbe_number": 42, "onset_of_direct_absorption_at_1_per_μm_eV": 6.38, "onset_above_band_gap_eV": 0.15, "onset_of_direct_absorption_at_10_per_μm_eV": 6.58, "direct_absorption_at_589_nm_per_μm": 0, "efficiency_of_an_ideal_solar_cell_0.5_μm_thick_by_direct_absorption_percent": 0.0}, "ground_state": {"method": "r²SCAN+rVV10", "program": "dft", "energy_above_hull_meV_per_atom": 66, "magnetic_order": "none"}, "notes_on_the_results": {"notes": ["Every transition is moved up by 0.92 eV, which makes the least direct gap 6.23 eV, as in HSE06. That is also its band gap.", "The transition across r²SCAN+rVV10's least direct gap, at Γ, is weak: its Kane energy 2|p|²/m is 0.11 eV, as a mean over polarisations. The first transition at that point whose mean Kane energy is 1 eV or more lies 0.30 eV higher.", "Some polarisation reaches 1 per μm at 6.29 eV, and at 6.47 eV all of them do, a spread of 0.18 eV. The first polarisation lies nearly perpendicular to the bc plane and the last at 20° from c, 79° apart.", "Up to 13 eV, the mean ε₂, smoothed by 0.1 eV, has peaks of 3.3 at 7.1 eV and 3.3 at 9.9 eV."]}, "run_times": {"this_property": ["HSE06 single point with band energies (16 atoms, 12 k-points, bands at 4 k-points): 25 s on 16 vCPUs (Intel Xeon).", "r²SCAN+rVV10 single point with independent-particle optics (16 atoms, 45 k-points, 158 bands, k·p interpolation between the k-points): 2.5 min on 4 vCPUs (Intel Xeon).", "r²SCAN+rVV10 single point with independent-particle optics (16 atoms, 45 k-points, 1 k-point for the optics, 56 empty bands): 15 s on 16 vCPUs (Intel Xeon).", "Together these used 21 vCPU-minutes."]}}